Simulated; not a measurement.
{"title": "SiH₂Cl* → SiH₂* + Cl*, at the two atoms of one dimer (Si–SiH₂Cl and Si–Cl) on Si(001)-2×1, with one P atom just under the site", "sort": "decomposition of an adsorbed fragment", "process": "epitaxy on Si from the vapour, or its doping, pretreatment or contamination", "equation": "SiH₂Cl* → SiH₂* + Cl*", "surface": "Si(001)-2×1, with one P atom just under the site: rows of dimers, eight to a cell. It is clean but for the reacting site. The site is the two atoms of one dimer (Si and Si), of which the first bears SiH₂Cl and the second Cl. In the equation, * marks a group on the surface.", "series": [{"series": "decomposition of an adsorbed fragment, as a guest atom changes (reaction: SiH₂Cl* → SiH₂* + Cl*; crystal: Si; face: (001)-2×1; cover of the other sites: none; other atom's group: Cl; at the two atoms of one dimer (Si–SiH₂Cl and Si–Cl))", "what_changes": "a guest atom", "here": "with one P atom just under the site"}, {"series": "decomposition of an adsorbed fragment, as the reaction changes (crystal: Si; face: (001)-2×1; cover of the other sites: none; other atom's group: Cl; a guest atom: with one P atom just under the site; at the two atoms of one dimer (Si–SiH₂Cl and Si–Cl))", "what_changes": "the reaction", "here": "SiH₂Cl* → SiH₂* + Cl*"}], "method": {"slab": "The slab has 7 atomic layers, and was built at the bulk's r²SCAN+rVV10 lattice constants. Its lowest two layers are held, as is the underside's ending of H. The top's reconstruction and cover were chosen, and weren't tested against others. For this record DFT relaxed all but the 64 held atoms of the slab's 149 (Si₁₁₂PH₃₄Cl₂), in a periodic cell of 15.37 by 15.37 Å at 90° (2.36 nm²) that is 25 Å high.", "dft": "Plane-wave PAW DFT in our DFT code, with a cutoff of 510 eV (around which the plane waves fade out), the single k-point (0.25, 0.25), Gaussian smearing of 0.02 eV and a dipole correction. Structures were converged on r²SCAN+rVV10's own forces, to 0.03 eV/Å unless a doubt says otherwise, by our optimiser, in which a learned potential only chooses the next point. Each energy is then a single point with a search for lower electronic states, magnetic ones included. The values in HSE06-D3(BJ), rev-vdW-DF2 and RPBE are such single points on r²SCAN+rVV10's structures, and not those methods' own minima or saddles. RPBE has no dispersion term, so can put a state that dispersion binds, as it does a large adsorbed molecule, far too high.", "search": "Paths were searched with the potential PET-MAD (PET-MAD-S 1.6, learned from r²SCAN without spin), with D3(BJ) added. From 13 choices of reacting atoms it relaxed 112 poses with the bonds half made, tried to climb from 16 of them to saddles, and drove the bonds from 10 other starts, and found 7 paths, repeats included. The choices were of these sorts: the group's Cl moves to a surface Si atom that is two bonds from its site, and its Si atom bonds to a surface Si atom that is bonded to its site; the group's Cl moves to a surface Si atom that is two bonds from its site, and its Si atom bonds to a surface Si atom that is two bonds from its site; the group's Cl moves to a surface Si atom that is two bonds from its site, and its Si atom bonds to a surface Si atom that is three or more bonds from its site; the group's Cl moves to a surface Si atom that is three or more bonds from its site, and its Si atom bonds to a surface Si atom that is bonded to its site; the group's Cl moves to a surface Si atom that is three or more bonds from its site, and its Si atom bonds to a surface Si atom that is two bonds from its site; the group's Cl moves to a surface Si atom that is three or more bonds from its site, and its Si atom bonds to a surface Si atom that is three or more bonds from its site. 3 of the lowest paths were then tried in DFT. The record gives one that runs downhill from the gas if there is one, and otherwise the lowest, preferring those without side reactions. Each saddle has a negative curvature in DFT, and was followed down on both sides. A lower path, or another reaction altogether, may exist.", "zero_point_terms": "They are harmonic, from the vibrations of 13 atoms at and around the reacting bonds, with all the others held. Each is for r²SCAN+rVV10's own states, and needn't suit a method whose value is between others.", "warnings": "The optimiser's points go through the program's interface for dynamics, which can warn of a trajectory's energy whenever the search jumps to an unrelated structure. A real change of electronic state at a given structure shows against its single point, and is then listed as a doubt."}, "known_errors": ["This sort of step missed our check against measurements. Against a barrier that we estimated from the measured lifetime of SiH₃ on Si(001) and an assumed prefactor, with zero-point terms added and the lowest of our mechanisms, r²SCAN+rVV10 was 0.34 eV too low (36% of its size). On the same structures the error was 0.34 eV (37%) in HSE06-D3(BJ), 0.53 eV (56%) in rev-vdW-DF2, 0.40 eV (43%) in RPBE.", "In 94 random steps of this kind, a second search with two to four times the tries found a path more than 0.1 eV lower, or one with no barrier, in 6, where barriers averaged 1.0 eV. Six slower ones hadn't ended, and neither search can find a mechanism that wasn't among its routes.", "On our structures, mostly of non-metals, VASP's single points repeated 133 of r²SCAN+rVV10's barriers to 0.008 eV on average (1% of their mean size), and 159 reaction energies to 0.012 eV (1%). A finer k-mesh moved such values by under 0.01 eV on average (under 1%), and by 0.17 eV at most.", "Energies are electronic ones, extrapolated to no smearing, with no zero-point, thermal or entropy terms and no spin–orbit coupling. They hold for this slab and coverage, and the slab's size wasn't varied for this case."], "reacting_bonds": {"site_and_mechanism": "the group's Cl moves to a surface Si atom that is three or more bonds from its site, and its Si atom bonds to a surface Si atom that is two bonds from its site", "bonds_to_form": ["Cl147–Si10", "Si146–Si7"], "bonds_to_break": ["Si146–Cl147"]}, "outcome": "One saddle was found on the path.", "values": [{"quantity": "barrier", "definition": "The energy of the saddle less that of the path's start. In RPBE, another of the path's saddles or minima gives a larger value, which is the one given.", "eV": {"r²SCAN+rVV10": 0.22, "HSE06-D3(BJ)": 0.23, "rev-vdW-DF2": 0.18, "RPBE": 0.38}, "agreement": "The slab's 3 methods with dispersion span 0.05 eV, or 23% of r²SCAN+rVV10's value.", "zero_point_term_to_add_eV": {"r²SCAN+rVV10": -0.01}}, {"quantity": "reverse barrier", "definition": "The energy of the saddle less that of the path's end.", "eV": {"r²SCAN+rVV10": 1.15, "HSE06-D3(BJ)": 1.06, "rev-vdW-DF2": 1.0, "RPBE": 1.16}, "agreement": "The slab's 3 methods with dispersion span 0.15 eV, or 13% of r²SCAN+rVV10's value.", "zero_point_term_to_add_eV": {"r²SCAN+rVV10": -0.02}}, {"quantity": "reaction energy", "definition": "The energy of the path's end less that of the surface before the step. It's negative where the step releases energy. The product is the minimum in which this path ends, and may not be the lowest.", "eV": {"r²SCAN+rVV10": -0.97, "HSE06-D3(BJ)": -0.89, "rev-vdW-DF2": -0.86, "RPBE": -0.78}, "agreement": "The slab's 3 methods with dispersion agree on the sign, and span 0.11 eV, or 11% of r²SCAN+rVV10's value. RPBE, without dispersion, has the same sign as r²SCAN+rVV10.", "zero_point_term_to_add_eV": {"r²SCAN+rVV10": 0.0}}], "rate_constants": {"about": "log₁₀ of rates in s⁻¹ over one saddle at one site, by harmonic transition-state theory. Each takes its method's energies, and r²SCAN+rVV10's quantum vibrations of the atoms that the zero-point terms cover, with those under 50 cm⁻¹ raised to that. The spread is that of the methods with dispersion. It isn't the whole error, since tunnelling, other paths, anharmonic motion and the other atoms' entropy are left out. None is given where a barrier is too low for the theory, or from a molecule that the method binds by under 3kT. They haven't been checked against measurements, and aren't rates of growth or etching.", "tables": [{"of": "From the path's start over the saddle. In RPBE another saddle or minimum gives a larger rise, so there the step is probably slower.", "rates": [{"celsius": 400, "log10_per_second": {"r²SCAN+rVV10": 10.3, "HSE06-D3(BJ)": 10.2, "rev-vdW-DF2": 10.6, "RPBE": 9.5}, "spread_in_decades": 0.4}, {"celsius": 600, "log10_per_second": {"r²SCAN+rVV10": 10.7, "HSE06-D3(BJ)": 10.6, "rev-vdW-DF2": 10.9, "RPBE": 10.1}, "spread_in_decades": 0.3}, {"celsius": 800, "log10_per_second": {"r²SCAN+rVV10": 10.9, "HSE06-D3(BJ)": 10.9, "rev-vdW-DF2": 11.1, "RPBE": 10.4}, "spread_in_decades": 0.2}, {"celsius": 1000, "log10_per_second": {"r²SCAN+rVV10": 11.0, "HSE06-D3(BJ)": 11.0, "rev-vdW-DF2": 11.2, "RPBE": 10.6}, "spread_in_decades": 0.2}]}, {"of": "Backwards from the path's end over the saddle.", "rates": [{"celsius": 400, "log10_per_second": {"r²SCAN+rVV10": 4.2, "HSE06-D3(BJ)": 4.9, "rev-vdW-DF2": 5.4, "RPBE": 4.1}, "spread_in_decades": 1.2}, {"celsius": 600, "log10_per_second": {"r²SCAN+rVV10": 6.2, "HSE06-D3(BJ)": 6.7, "rev-vdW-DF2": 7.1, "RPBE": 6.1}, "spread_in_decades": 0.9}, {"celsius": 800, "log10_per_second": {"r²SCAN+rVV10": 7.4, "HSE06-D3(BJ)": 7.8, "rev-vdW-DF2": 8.1, "RPBE": 7.4}, "spread_in_decades": 0.7}, {"celsius": 1000, "log10_per_second": {"r²SCAN+rVV10": 8.3, "HSE06-D3(BJ)": 8.6, "rev-vdW-DF2": 8.9, "RPBE": 8.2}, "spread_in_decades": 0.6}]}]}, "notes": ["The search met a form of the surface 0.07 eV below the one that it began from, and energies count from the lower. A state that doesn't share that form may be too high by about as much.", "A separate search over sites and conformers found no product of this equation alone that lies more than 0.05 eV below this path's.", "HSE06-D3(BJ)'s values are less sure, since the program warned of the surface before the step, the path's start, the saddle and the path's end (dispersion reference change)."], "states": {"about": "All of these are r²SCAN+rVV10's, unless a key names another method. An atom's number is its place in the cell, and a bonded neighbour is any atom within about 1.3 times the sum of the covalent radii, which at a saddle can be a mere contact. Energies count from the surface before the step, with any arriving gas far away. An imaginary wavenumber is from DFT's curvature along a direction that the optimiser's model gave, so its size is a lower limit. Stiff vibrations are the harmonic ones above 1300 cm⁻¹, of the atoms around the reacting bonds alone. Bader's charges are left out where their basins were doubtful, and on a slab with covalent bonds between like atoms, where their signs can mislead. Löwdin's are on another scale, and are too positive by the electrons that their orbitals miss, as their mean shows. Atoms' moments are Hirshfeld's. A slab's gap and edges are those of the whole thin slab at its k-points, surface states and underside included, so they aren't the material's own. Those points omit Γ, so they can overstate even the slab's gap, and serve only to compare states. The dipole is the whole cell's, and is positive where its positive end is on top.", "in_order": [{"state": "the surface before the step", "is": "a minimum", "energy_eV": 0.0, "lengths_Å": {"Cl147–Si10": 4.22, "Si146–Si7": 3.76, "Si146–Cl147": 2.07}, "stiff_vibrations_per_cm": [2204, 2243], "bonded_neighbours_Å": {"Si7": "P23 2.38, Si19 2.41, Si8 2.42", "Si10": "Si9 2.34, Si26 2.38, Si22 2.39", "Si146": "H149 1.48, H148 1.48, Cl147 2.07, Si11 2.35", "Cl147": "Si146 2.07"}, "loewdin_charges_e": {"Si7": -0.11, "Si10": -0.12, "Si146": 0.63, "Cl147": -0.24, "mean of all atoms": 0.04}, "moments_muB": {"cell": 1.0, "Si8": 0.55}, "gap_eV": {"r²SCAN+rVV10": 0.38, "HSE06-D3(BJ)": 0.69}, "band_edges_from_the_vacuum_eV": {"r²SCAN+rVV10": {"highest_filled": -5.2, "lowest_empty": -4.81}, "HSE06-D3(BJ)": {"highest_filled": -5.31, "lowest_empty": -4.63}}, "dipole_e_Å": -0.47}, {"state": "the path's start", "is": "a minimum", "energy_eV": -0.04, "lengths_Å": {"Cl147–Si10": 3.91, "Si146–Si7": 3.83, "Si146–Cl147": 2.08}, "stiff_vibrations_per_cm": [2207, 2242], "bonded_neighbours_Å": {"Si7": "P23 2.39, Si19 2.41, Si8 2.42", "Si10": "Si26 2.33, Si22 2.34, Si9 2.34", "Si146": "H149 1.48, H148 1.48, Cl147 2.08, Si11 2.36", "Cl147": "Si146 2.08"}, "loewdin_charges_e": {"Si7": -0.11, "Si10": 0.24, "Si146": 0.63, "Cl147": -0.24, "mean of all atoms": 0.04}, "moments_muB": {"cell": 1.0, "Si8": 0.56}, "gap_eV": {"r²SCAN+rVV10": 0.41, "HSE06-D3(BJ)": 0.72}, "dipole_e_Å": -0.41}, {"state": "the saddle", "is": "a saddle", "energy_eV": 0.18, "lengths_Å": {"Cl147–Si10": 2.47, "Si146–Si7": 3.24, "Si146–Cl147": 2.28}, "angles_deg": {"Si146–Cl147–Si10": 113, "Cl147–Si146–Si7": 156}, "imaginary_wavenumber_per_cm": 91, "stiff_vibrations_per_cm": [2220, 2261], "bonded_neighbours_Å": {"Si7": "P23 2.37, Si8 2.42, Si19 2.43", "Si10": "Si26 2.34, Si22 2.35, Si9 2.46, Cl147 2.47", "Si146": "H148 1.48, H149 1.48, Cl147 2.28, Si11 2.39", "Cl147": "Si146 2.28, Si10 2.47"}, "loewdin_charges_e": {"Si7": -0.1, "Si10": 0.28, "Si146": 0.55, "Cl147": -0.16, "mean of all atoms": 0.04}, "moments_muB": {"cell": 1.0, "Si8": 0.57}, "gap_eV": {"r²SCAN+rVV10": 0.66, "HSE06-D3(BJ)": 0.98}, "dipole_e_Å": -0.28}, {"state": "the path's end", "is": "a minimum", "energy_eV": -0.97, "lengths_Å": {"Cl147–Si10": 2.1, "Si146–Si7": 2.4, "Si146–Cl147": 4.14}, "stiff_vibrations_per_cm": [2190, 2217], "bonded_neighbours_Å": {"Si7": "P23 2.32, Si8 2.39, Si146 2.40, Si19 2.42", "Si10": "Cl147 2.10, Si26 2.36, Si22 2.38, Si9 2.45", "Si146": "H149 1.48, H148 1.49, Si7 2.40, Si11 2.41", "Cl147": "Si10 2.10"}, "loewdin_charges_e": {"Si7": 0.11, "Si10": 0.36, "Si146": 0.36, "Cl147": -0.26, "mean of all atoms": 0.04}, "moments_muB": {"cell": 1.0, "Si8": 0.57}, "gap_eV": {"r²SCAN+rVV10": 0.47, "HSE06-D3(BJ)": 0.78}, "dipole_e_Å": -0.41}]}, "structures": {"about": "Positions in Å of the reacting groups and the atoms that hold them, with the vacuum along +z. The slab is periodic in its plane, so two bonded atoms may be printed a cell apart. The minima and saddles are r²SCAN+rVV10's.", "the path's start": "Si7 8.27 3.98 15.22; Si8 10.66 3.84 14.87; Si9 0.66 7.68 15.27; Si10 2.89 7.70 14.55; Si11 8.27 7.62 14.85; Si19 7.79 2.08 13.82; Si22 3.79 5.66 13.83; P23 7.84 5.71 13.63; Si26 3.73 9.73 13.79; Si146 6.96 7.23 16.77; Cl147 5.72 8.89 16.97; H148 6.06 6.08 16.50; H149 7.69 7.05 18.04", "the saddle": "Si7 8.30 4.08 15.15; Si8 10.69 3.86 14.88; Si9 0.78 7.68 15.38; Si10 3.16 7.70 14.75; Si11 8.15 7.55 14.82; Si19 7.77 2.10 13.84; Si22 3.80 5.67 13.77; P23 7.85 5.71 13.49; Si26 3.72 9.72 13.73; Si146 6.60 6.57 16.35; Cl147 4.79 7.92 16.60; H148 5.82 5.49 15.71; H149 6.88 6.38 17.79", "the path's end": "Si7 8.41 4.11 14.91; Si8 10.80 3.89 14.87; Si9 0.66 7.68 15.34; Si10 3.08 7.70 14.99; Si11 8.31 7.47 14.90; Si19 7.73 2.05 13.85; Si22 3.76 5.73 13.84; P23 7.87 5.78 13.39; Si26 3.69 9.66 13.81; Si146 7.61 5.76 16.45; Cl147 4.01 7.77 16.87; H148 6.12 5.70 16.43; H149 8.11 5.77 17.85"}, "run_times": ["relaxations with the learned potential PET-MAD and D3(BJ) (149 atoms): 107 s on 8 vCPUs (AMD EPYC).", "r²SCAN+rVV10 relaxation in our DFT code, with the learned potential PET-MAD choosing the steps, 19 runs (149 to 151 atoms): 245 to 1,764 s each on 16 vCPUs (AMD EPYC, Intel Xeon).", "r²SCAN+rVV10 single point in our DFT code, with a search for lower electronic states, 23 runs (149 atoms): 116 to 1,285 s each on 16 vCPUs (AMD EPYC, AMD EPYC 9755, Intel Xeon).", "search for the step's paths with the learned potential PET-MAD and D3(BJ) (149 atoms): 2,584 s on 16 vCPUs (Intel Xeon).", "r²SCAN+rVV10 search for saddles and their ends in our DFT code, with the learned potential PET-MAD choosing the steps, 2 runs (149 atoms): 2,396 to 4,864 s each on 16 vCPUs (AMD EPYC, Intel Xeon).", "rev-vdW-DF2 single point in our DFT code, with a search for lower electronic states (149 atoms): 283 s on 16 vCPUs (Intel Xeon).", "RPBE single point in our DFT code, with a search for lower electronic states (149 atoms): 154 s on 16 vCPUs (Intel Xeon).", "HSE06-D3(BJ) single point in our DFT code, with a search for lower electronic states (149 atoms): 22 s on one H100.", "rev-vdW-DF2 single points on 2 structures in our DFT code, with a search for lower electronic states (149 atoms): 443 s on 16 vCPUs (Intel Xeon).", "RPBE single points on 2 structures in our DFT code, with a search for lower electronic states (149 atoms): 391 s on 16 vCPUs (AMD EPYC).", "HSE06-D3(BJ) single points on 2 structures in our DFT code, with a search for lower electronic states (149 atoms): 3,711 s on 16 vCPUs (Intel Xeon).", "r²SCAN+rVV10 force constants by finite differences in our DFT code, 6 runs (149 atoms): 2,048 to 5,047 s each on 16 vCPUs (AMD EPYC, Intel Xeon).", "rev-vdW-DF2 single points on 3 structures in our DFT code, with a search for lower electronic states (149 atoms): 493 s on 16 vCPUs (Intel Xeon).", "RPBE single points on 3 structures in our DFT code, with a search for lower electronic states (149 atoms): 721 s on 16 vCPUs (Intel Xeon).", "HSE06-D3(BJ) single points on 3 structures in our DFT code, with a search for lower electronic states (149 atoms): 62 s on one H100.", "search for the lowest product with the learned potential PET-MAD and D3(BJ) (149 atoms): 446 s on 16 vCPUs (AMD EPYC)."]}